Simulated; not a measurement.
{"formula": "Sr2InGeS5", "space_group": "Cmc2_1", "property": "electric field gradients and quadrupole couplings", "method": {"name": "r²SCAN", "program": "dft", "known_error": "In our tests on 74 crystals, 83 quadrupole couplings of various elements lay typically 10% from the measured ones, and within 25% four times in five, though small ones can be far off."}, "notes": ["The gradients are for atoms at rest. Vzz is the tensor's principal value of largest size. A coupling is the size of eQVzz/h, for the isotope's tabulated quadrupole moment Q (Stone, IAEA, INDC(NDS)-0833, 2021). A site's number counts its element's sites in the structure's order.", "Spin–orbit coupling is left out, which can move the gradients at and beside In. In our tests it moved some heavy elements' by next to nothing, and Bi's in Bi₂Se₃ by over half."], "caution": "Some of these results are doubtful; see the notes after them.", "values": {"sites": {"Sr1": {"Vzz_1e21_V_per_m2": 3.62, "asymmetry": 0.44, "isotope": "87Sr", "quadrupole_coupling_size_MHz": 26.7, "highest_NQR_line_MHz": 4.38}, "Sr2": {"Vzz_1e21_V_per_m2": -4.64, "asymmetry": 0.38, "isotope": "87Sr", "quadrupole_coupling_size_MHz": 34.2, "highest_NQR_line_MHz": 5.63}, "In": {"Vzz_1e21_V_per_m2": -7.08, "asymmetry": 0.91, "Vzz_axis": "towards a neighbouring S", "isotope": "115In", "quadrupole_coupling_size_MHz": 132, "highest_NQR_line_MHz": 20.5}, "Ge": {"Vzz_1e21_V_per_m2": -7.37, "asymmetry": 0.46, "isotope": "73Ge", "quadrupole_coupling_size_MHz": 34.9, "highest_NQR_line_MHz": 5.72}, "S1": {"Vzz_1e21_V_per_m2": 15.3, "asymmetry": 0.17, "isotope": "33S", "quadrupole_coupling_size_MHz": 25.6, "highest_NQR_line_MHz": 12.9}, "S2": {"Vzz_1e21_V_per_m2": 9.04, "asymmetry": 0.83, "isotope": "33S", "quadrupole_coupling_size_MHz": 15.2, "highest_NQR_line_MHz": 8.41}, "S3": {"Vzz_1e21_V_per_m2": -6.88, "asymmetry": 0.98, "isotope": "33S", "quadrupole_coupling_size_MHz": 11.5, "highest_NQR_line_MHz": 6.63}, "S4": {"Vzz_1e21_V_per_m2": 8.72, "asymmetry": 0.04, "isotope": "33S", "quadrupole_coupling_size_MHz": 14.6, "highest_NQR_line_MHz": 7.32}, "S5": {"Vzz_1e21_V_per_m2": 13.0, "asymmetry": 0.14, "isotope": "33S", "quadrupole_coupling_size_MHz": 21.8, "highest_NQR_line_MHz": 10.9}}}, "structure": {"cell": {"a": 4.169, "b": 17.236, "c": 11.89}, "sites": [["Sr", "4a", 0, 0.1169, 0], ["Sr", "4a", 0, 0.1247, 0.3639], ["In", "4a", 0, 0.2116, 0.6546], ["Ge", "4a", 0, 0.4388, 0.2413], ["S", "4a", 0, 0.0475, 0.6585], ["S", "4a", 0, 0.2935, 0.0153], ["S", "4a", 0, 0.3132, 0.3098], ["S", "4a", 0, 0.3553, 0.6787], ["S", "4a", 0, 0.4994, 0.4083]], "relaxed_in": "r²SCAN", "starting_structure": "a calculated one from the Alexandria database"}, "ground_state": {"method": "r²SCAN", "program": "dft", "energy_above_hull_meV_per_atom": 63, "magnetic_order": "none"}, "notes_on_the_results": {"notes": ["By Löwdin's projections, In's p orbital along the axis of Vzz holds 0.52 electrons, and the two across it 0.49 each on average. These counts move charge from anions to cations, so they compare only between sites with like neighbours, and to about 0.03 electron. In our tests an imbalance of under 0.2 electron followed the gradient poorly.", "At Sr1, Sr2, Ge, S1, S2, S3, S4 and S5, a coarser mesh of k-points may change the gradient by up to a quarter, or by 0.04 × 10²¹ V/m² where it is small.", "Where the asymmetry is near 1, Vzz's sign and axis say little."]}, "run_times": {"this_property": ["r²SCAN single point with electric field gradients, 2 runs (18 atoms): 22 s (240 k-points) and 24 s (450 k-points) on 16 vCPUs (AMD EPYC).", "r²SCAN single point (18 atoms, 240 k-points): 29 s on 16 vCPUs (AMD EPYC).", "Together these used 20 vCPU-minutes."]}}